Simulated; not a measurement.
{"formula": "Ag3SnF7", "space_group": "Cm", "property": "piezoelectric response", "method": {"name": "r²SCAN, from the Berry phases and stresses of strained cells, the Born charges and the vibrations at Γ, at 0 K", "program": "dft", "known_error": "In our tests of r²SCAN on three crystals like wurtzite, d₃₃ was 2 to 20% from the measured one, and a soft crystal's coefficients, or those whose electrons' and atoms' parts largely cancel, can be much further off."}, "notes": ["The coefficients are the independent ones of one domain, in Voigt's notation, with x along a and y in the plane of a and b. e is for a held strain, and d for a free crystal. Both change sign in the inverted crystal.", "The values leave out spin–orbit coupling.", "The remaining notes are on the crystal's structure and ground state.", "r²SCAN puts Cu's and Ag's filled d levels too high, so such a compound's gap is typically 1 to 2 eV too narrow, and can close.", "With spin–orbit coupling a gap in r²SCAN is usually too narrow, so it needn't be nearer the real one than the gap without."], "caution": "Some of these results are doubtful; see the notes after them.", "values": {"largest_longitudinal_e_C_per_m2": 0.32, "largest_longitudinal_d_pC_per_N": null, "largest_shear_d_pC_per_N": null, "size_of_hydrostatic_d_pC_per_N": 4.8, "largest_longitudinal_g_mV_m_per_N": null, "largest_thickness_coupling_k2_percent": 2.0, "largest_shear_thickness_coupling_k2_percent": 6.4, "largest_clamped_film_e31f_C_per_m2": 0.56, "largest_harvesting_figure_GPa": null, "e_C_per_m2": {"e11": 0.16, "e12": 0.35, "e13": 0.0, "e15": -0.15, "e24": 0.39, "e26": -0.04, "e31": -0.31, "e32": -0.24, "e33": -0.09, "e35": -0.16}, "d_pC_per_N": null, "elastic_constants_GPa": {"C11": 84.3, "C12": 59.0, "C13": 53.7, "C22": 67.4, "C23": 63.0, "C33": 80.9, "C44": 14.7, "C55": 11.1, "C66": 12.4, "C15": 13.8, "C25": 5.1, "C35": 8.9, "C46": 2.0}}, "structure": {"cell": {"a": 7.939, "b": 7.881, "c": 5.92, "beta": 121.99}, "sites": [["Ag", "2a", 0, 0, 0], ["Ag", "4b", 0.0093, 0.2472, 0.3947], ["Sn", "2a", 0.4781, 0, 0.8682], ["F", "2a", 0.2142, 0, 0.4928], ["F", "2a", 0.3209, 0, 0.038], ["F", "2a", 0.637, 0, 0.6998], ["F", "4b", 0.178, 0.3436, 0.1707], ["F", "4b", 0.4046, 0.2462, 0.734]], "relaxed_in": "r²SCAN", "starting_structure": "a calculated one from the Alexandria database"}, "ground_state": {"method": "r²SCAN", "program": "dft", "energy_above_hull_meV_per_atom": 30, "magnetic_order": "none"}, "notes_on_the_results": {"notes": ["The longitudinal e is largest in size along (x, y, z) = (0.63, 0.00, 0.77), at −0.32 C/m². Of that, +0.07 comes from the electrons with the atoms held, and −0.39 from the atoms' shifts, to which the vibration at 97 cm⁻¹ (58% Ag, 32% F and 10% Sn, by kinetic energy) gives −0.26.", "A plate's most nearly longitudinal thickness vibration has a coupling k² of up to 2.0%, with the plate's normal along (x, y, z) = (−0.89, 0.00, 0.46). Along it, the static permittivity with the cell held is 7.4, and the stiffness against stretching is 61 GPa. A shear thickness vibration's k² is up to 6.4%, with the normal along (x, y, z) = (0.99, 0.00, 0.14). Its motion is along (x, y, z) = (−0.28, 0.00, 0.96), with an e of 0.19 C/m² in size and a stiffness at zero field of 8.4 GPa. The static permittivity along that normal is 7.0.", "In a film that its substrate holds in the plane, the transverse coefficient e₃₁,f, which is the charge on its faces for a stretch in the plane, is up to 0.56 C/m² in size, with the film's normal along (x, y, z) = (−0.15, 0.66, 0.73). With that normal, e₃₁,f is −0.56 C/m² for a stretch along (x, y, z) = (−0.20, 0.70, −0.68), against −0.27 for one across that. Of the −0.56, +0.03 comes from the electrons with the atoms held, and −0.59 from the atoms' shifts, to which the vibration at 43 cm⁻¹ (74% F and 21% Ag, by kinetic energy) gives −0.45. Its square over the permittivity is too unsure to count as a result, since a small error in the forces would change that by more than a quarter.", "The strain coefficients d are too unsure to count one by one, since together they would change by more than a quarter with C₁₁, C₂₂, … C₆₆ each 1 GPa stiffer and the vibrations stiffer by their likely error. Most of that change comes from the vibrations, the lowest of which is at 43 cm⁻¹. So stiffened, the largest longitudinal d would be 12.1 pC/N, a plate's largest voltage coefficient g would be 153 mV m/N and the largest shear coefficient would be 28.0 pC/N. The hydrostatic coefficient, which is the polarisation that an equal pressure on all sides gives, is less sensitive, and is 4.8 pC/N in size.", "Those oversensitive figures came out as follows: e₃₁,f²/ε 3.1 GPa, the largest longitudinal d 18.3 pC/N, a plate's largest g 223.4 mV m/N and the largest shear coefficient 39.8 pC/N."]}, "run_times": {"this_property": ["r²SCAN DFPT Γ-point phonons, permittivity and Born charges with their ground state (11 atoms, 144 k-points, further k-points of its own for the field's response): 77 s on 16 vCPUs (AMD EPYC).", "r²SCAN single point with Berry-phase polarisation, 5 runs (11 atoms, 6×6×6 k-mesh): 22 to 32 s each on 4 vCPUs (AMD EPYC), summing to 2.2 min.", "r²SCAN single point with Berry-phase polarisation, 4 runs (11 atoms, 6×6×6 k-mesh): 12 to 30 s each on 16 vCPUs, summing to 69 s.", "Together these used 48 vCPU-minutes."]}}